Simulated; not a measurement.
{"formula": "Cr5(PO4)4", "space_group": "P-1", "property": "band gap and magnetic moments under pressure", "method": {"name": "r²SCAN+U (U = 1 eV on Cr), from cells of slightly less and more volume with the shape and atoms relaxed, at 0 K", "program": "dft", "known_error": "In our tests of r²SCAN on nine mostly stiff crystals without moments, the gap's dE/d ln V was on average 1.0 eV from the measured one and its dE/dP 7 meV per GPa, though a soft crystal's error per GPa can be many times that, and those tests say nothing of a magnet's slopes."}, "notes": ["The remaining notes are on the crystal's structure and ground state.", "In our tests on oxides, the gap in r²SCAN with a U missed measured ones by 0.5 eV on average, and was about as often too wide as too narrow.", "r²SCAN+U can choose the wrong magnetic order, or give one to a crystal that really has none."], "caution": "Some of these results are doubtful; see the notes after them.", "values": {"gap_slope_with_pressure_meV_per_GPa": -12.6, "gap_slope_with_log_volume_eV": 1.06, "least_direct_gap_slope_with_log_volume_eV": null, "log_moment_slope_with_log_volume": 0.09, "hydrostatic_bulk_modulus_GPa": 83.9}, "structure": {"cell": {"a": 5.111, "b": 7.924, "c": 8.124, "alpha": 112.59, "beta": 92, "gamma": 98.46}, "sites": [["Cr", "1a", 0, 0, 0], ["Cr", "2i", 0.1127, 0.2556, 0.7659], ["Cr", "2i", 0.3711, 0.5874, 0.3476], ["P", "2i", 0.1296, 0.1941, 0.4193], ["P", "2i", 0.3606, 0.6939, 0.9711], ["O", "2i", 0.044, 0.0039, 0.2635], ["O", "2i", 0.0941, 0.7487, 0.4552], ["O", "2i", 0.1971, 0.6556, 0.1137], ["O", "2i", 0.2656, 0.8358, 0.9149], ["O", "2i", 0.2354, 0.3363, 0.3482], ["O", "2i", 0.3356, 0.1759, 0.5579], ["O", "2i", 0.3248, 0.504, 0.8024], ["O", "2i", 0.3419, 0.2519, 0.9611]], "relaxed_in": "r²SCAN+U (U = 1 eV on Cr)", "starting_structure": "a calculated one from the Materials Project"}, "ground_state": {"method": "r²SCAN+U", "program": "dft", "energy_above_hull_meV_per_atom": 45, "band_gap_eV": 1.33, "magnetic_order": "ferrimagnetic", "kind_of_order_is_decided_in_this_method": false}, "notes_on_the_results": {"notes": ["With 2% less and more volume (steps of 0.02 in ln V), and the shape and atoms relaxed, in the same magnetic order, the pressure changes by +1.73 and −1.63 GPa, which is a bulk modulus of 83.9 GPa. Each 1% of volume changes a by 0.37%, b by 0.31% and c by 0.51%, and the angles too.", "The r²SCAN+U gap changes by −17 meV when squeezed and by +25 meV when stretched, so dE/d ln V is 1.06 eV and dE/dP is −12.6 meV per GPa.", "The least direct gap changes by −16 meV when squeezed and by +24 meV when stretched. Those make no single slope. The squeezed side alone gives a dE/d ln V of 0.79 eV and the stretched side 1.19, and neither counts as a result.", "The integral of the spin density's size, which is 0.73 μB per atom, changes by −0.18% when squeezed and by +0.17% when stretched, so d ln m/d ln V is 0.09. The net moment doesn't change.", "The remaining notes are on the crystal's structure and ground state.", "The magnetic order is undecided, since the lowest states are too close to rank with confidence.", "The gap depends on the order: in r²SCAN+U and on the same k-points, another state, with opposed spins and no net moment, has a gap that is 0.06 eV narrower.", "In its magnetic order, a distortion shifts atoms by up to 0.01 Å, which is averaged out in the structure that is given."]}, "run_times": {"this_property": ["r²SCAN+U relaxation in a fixed cell, 11 runs (25 atoms, 160 k-points, spin-polarised): from 2.8 min (4 steps) to 5.7 min (8 steps) on 16 vCPUs (AMD EPYC), summing to 45 min.", "r²SCAN+U single point with band energies, 3 runs (25 atoms, 160 k-points, spin-polarised): from 78 s to 1.7 min (both of those: bands at 89 k-points) on 16 vCPUs (AMD EPYC), summing to 4.4 min.", "Together these used 13 vCPU-hours."]}}